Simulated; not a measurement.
{"formula": "ErTmO2Se", "space_group": "P2_1/m", "property": "band gap", "method": {"name": "HSE06, without phonons or spin–orbit coupling", "program": "our DFT code", "known_error": "In our tests on six semiconductors with 4f electrons in the core, HSE06's gap was narrower than the measured one, mostly an edge of absorption, by 0.35 eV on average and by up to 0.6."}, "notes": ["HSE06's band edges were sought on its k-mesh, at points where the ground state's bands lie at or near their edges, and where its own levels pointed to a narrower gap. So a place that symmetry doesn't fix is usually taken from those bands, and is only rough.", "Real 4f levels can lie within the gap, and absorb light below it.", "Coordinates of k are in the reciprocal axes of the conventional cell.", "The remaining notes are on the crystal's structure and ground state.", "Er and Tm are calculated as trivalent, with their 4f electrons held in the core, so those moments and levels are left out. Their PAW files are pslibrary's, regenerated with an added f projector that was set by agreement with VASP.", "Tm's empty 4f level may really lie below the conduction band, and narrow the gap."], "structure": {"cell": {"a": 6.342, "b": 3.935, "c": 7.428, "beta": 106.99}, "sites": [["Er", "2e", 0.1794, 0.25, 0.4237], ["Tm", "2e", 0.1755, 0.25, 0.9158], ["O", "2e", 0.9795, 0.25, 0.6234], ["O", "2e", 0.9873, 0.25, 0.1186], ["Se", "2e", 0.5449, 0.25, 0.26]], "relaxed_in": "r²SCAN", "starting_structure": "a calculated one from the Alexandria database"}, "values": {"band_gap_eV": 3.79, "gap_type": "indirect", "valence_top_at": "near k = (0.23, 0, −0.17)", "conduction_bottom_at": "zone-boundary point k = (0.5, 0, 0)", "least_direct_gap_eV": 3.83, "least_direct_gap_at": "zone-boundary point k = (0.5, 0, 0)"}, "ground_state": {"method": "r²SCAN", "program": "our DFT code", "energy_above_hull_meV_per_atom": 0, "band_gap_eV": 3.32, "magnetic_order_without_4f_moments": "none"}, "run_times": {"this_property": ["Our DFT code, HSE06 single point with band energies (10 atoms, 45 k-points, bands at 8 k-points): 2.4 min on 16 vCPUs (Intel Xeon)."]}}